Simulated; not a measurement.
{"material": "amorphous AlN", "defect": "interstitial F", "method": "These results are calculated by density functional theory, in the hybrid HSE06 unless a key names another functional. The film is modelled by 6 periodic cells, with no surface, which were chosen from 12 for a low energy and a wide gap. First the learned potential PET-MAD-S 1.6 quenched them from the melt at about 100 K/ps, with springs to keep hot anions from pairing. r²SCAN then aged each by keeping whichever of over 100 local disturbances lowered it, and r²SCAN+rVV10 relaxed it to zero stress. Plain r²SCAN then relaxed its atoms once more. Each site is a random hollow of a cell. The film only relaxes about the defect, and isn't melted or annealed with it, so an impurity that was there during growth may be bonded otherwise. The search can move the defect by a bond or more, and to another place at each charge. Our plane-wave PAW DFT code relaxed each charge at fixed volume and spin, first in r²SCAN (500 eV) from distorted starts and from the neighbouring charges' structures, and then in HSE06 (450 eV) from the best of those, at the k-point (¼, ¼, ¼), with Γ too for the band edges. Spin–orbit coupling and zero-point motion are left out. Charged cells have Kumagai and Oba's correction, and vertical levels that of Gake et al., both in our own code, with the film's dielectric constants from perturbation theory in r²SCAN, at Γ in one to three of its cells.", "known_error": "In our tests, mostly on vacancies, H and main-group guests in oxides and nitrides, a site's thermodynamic level in HSE06 moved by 0.05 eV in VASP at the same structures (root mean square), by 0.2 in a cell four times as large, and by 0.2 with 60% more starts, which moved a mean of six sites by 0.1. Most hardly moved, and a few by 1 eV or more. Those starts moved HSE06's vertical levels by 0.4 eV, and formation energies in both HSE06 and r²SCAN by 0.2, apart from two sites in Si₃N₄. Where we compared them, HSE06's gaps of such cells lay from about 1.5 eV under measured ones (SiO₂ and AlN) to about 1 over (Nb₂O₅), so whether a level near an edge is in a real film's gap isn't settled.", "check_against_measurements": "We found no measured level of an identified defect in an amorphous nitride. In HSE06, eleven vertical levels in amorphous oxides were 0.9 eV from measured absorption, photoemission and detrapping energies (root mean square), which misses our bar of 0.6, though an absorption also has the attraction that these leave out. The error in a change was 1.2 eV, against 2.1 for predicting none. HSE06's thermodynamic levels in two silicate glasses failed against redox potentials in melts: under 80% of pairs were in order, and changes were worse than predicting none. A melt compensates each charge and these cells don't, and the errors follow the defect's charge, by about 1 eV for each unit.", "definitions": "A level is the Fermi level at which two relaxed charges are equal in energy, whatever barrier lies between them. A vertical level keeps the atoms of its first charge, and has no attraction between electron and hole. Each method's edges are its own highest filled and lowest empty levels of the same cell with nothing added. They can be tail states, and they and the film's own traps can lie on the miscoordinated atoms that a fast quench leaves. U is the level at which a charge gains an electron less that at which it loses one. It is given only at sites where every carrier is on or beside the defect, so its mean needn't be the difference of the mean levels. A carrier counts as spread if under about half of it lies in a sphere of 15 atoms' volume. So small a cell can't hold a shallow, hydrogen-like state. A state with no unpaired electron is spin-restricted. Each method has its own state of each charge, which is the lowest that it found, except that one with a spread carrier has to be 0.7 eV lower to count, and one with a carrier trapped elsewhere 0.5 eV. Charges that weren't tried can be lower, as the film itself can trap further carriers. A bond is any contact within 0.45 Å of the covalent radii's sum that no third atom bridges at over 80°. Formation energies have the Fermi level at the method's own valence edge, and exchange atoms with F₂ molecules. They leave out what the glass itself gained, where undoing the defect shows a gain. An atom's spin or share is that in its Voronoi cell.", "charges_tried": ["0", "−1"], "site": "4 of 6", "place_angstrom": [8.81, 4.62, 3.36], "the_host_cells_atoms_by_number_of_bonds_in_r2scan": {"Al": {"3": 1, "4": 46, "5": 7}, "N": {"3": 2, "4": 48, "5": 4}}, "structure_before_relaxing_made_from_the_r2scan_host": {"lattice_angstrom": [[10.64, 0.032, 0.076], [0.032, 10.43, -0.013], [0.077, -0.012, 10.576]], "positions_angstrom": {"Al1": [0.08, 3.07, 1.51], "Al2": [3.07, 3.38, 2.06], "Al3": [7.61, 7.32, 9.14], "Al4": [1.9, 0.42, 2.37], "Al5": [6.91, 9.7, 7.5], "Al6": [1.07, 4.01, 9.24], "Al7": [3.05, 5.89, 10.3], "Al8": [10.5, 1.34, 9.67], "Al9": [6.31, 9.8, 10.33], "Al10": [8.02, 2.43, 0.24], "Al11": [1.27, 5.25, 1.97], "Al12": [1.9, 6.52, 4.48], "Al13": [4.07, 3.33, 9.37], "Al14": [9.0, 4.56, 8.73], "Al15": [5.57, 10.04, 2.49], "Al16": [0.2, 6.33, 6.88], "Al17": [3.34, 9.03, 0.44], "Al18": [6.84, 1.03, 5.59], "Al19": [6.19, 1.98, 8.67], "Al20": [9.83, 1.32, 5.18], "Al21": [0.32, 9.42, 4.92], "Al22": [7.14, 7.57, 1.67], "Al23": [8.48, 9.58, 3.5], "Al24": [8.55, 4.41, 5.58], "Al25": [6.03, 8.56, 4.52], "Al26": [3.07, 5.5, 7.19], "Al27": [9.64, 6.77, 3.81], "Al28": [3.93, 2.73, 6.53], "Al29": [3.9, 0.07, 8.43], "Al30": [5.58, 2.26, 0.91], "Al31": [10.1, 0.77, 2.19], "Al32": [7.27, 4.97, 2.44], "Al33": [9.98, 9.31, 7.76], "Al34": [0.58, 8.18, 1.86], "Al35": [7.62, 2.28, 3.06], "Al36": [5.61, 3.94, 4.78], "Al37": [4.65, 7.67, 8.6], "Al38": [6.13, 4.9, 7.8], "Al39": [1.31, 8.48, 9.44], "Al40": [6.55, 5.11, 10.47], "Al41": [1.56, 1.09, 7.09], "Al42": [4.76, 6.52, 5.56], "Al43": [9.36, 9.02, 0.22], "Al44": [3.12, 8.49, 3.56], "Al45": [0.72, 3.85, 6.39], "Al46": [4.42, 5.67, 2.53], "Al47": [8.21, 7.48, 5.93], "Al48": [4.45, 10.44, 5.56], "Al49": [2.36, 1.4, 10.29], "Al50": [4.65, 2.03, 3.53], "Al51": [9.65, 6.08, 0.57], "Al52": [1.67, 2.32, 4.13], "Al53": [2.36, 8.47, 6.65], "Al54": [8.63, 2.49, 7.47], "N55": [3.01, 5.25, 1.38], "N56": [9.71, 9.47, 2.03], "N57": [10.6, 0.18, 6.51], "N58": [4.95, 9.48, 0.95], "N59": [7.79, 4.22, 7.28], "N60": [4.72, 4.62, 6.38], "N61": [1.64, 5.47, 5.97], "N62": [10.68, 4.83, 8.02], "N63": [0.83, 1.36, 0.94], "N64": [3.75, 7.24, 6.98], "N65": [3.74, 6.7, 3.94], "N66": [1.8, 8.37, 4.89], "N67": [5.96, 6.11, 1.59], "N68": [8.29, 8.37, 7.62], "N69": [3.0, 1.65, 3.05], "N70": [4.53, 3.91, 3.27], "N71": [0.29, 4.58, 0.42], "N72": [9.78, 2.97, 5.95], "N73": [6.18, 9.81, 5.86], "N74": [5.14, 1.95, 5.31], "N75": [9.07, 2.22, 1.83], "N76": [2.22, 9.07, 2.0], "N77": [7.67, 8.48, 10.61], "N78": [9.43, 6.05, 5.59], "N79": [1.22, 3.64, 2.88], "N80": [6.49, 6.97, 5.33], "N81": [6.93, 3.66, 1.12], "N82": [2.08, 2.57, 5.98], "N83": [2.85, 4.7, 8.9], "N84": [5.98, 6.44, 8.87], "N85": [4.34, 1.9, 8.16], "N86": [7.38, 3.95, 4.11], "N87": [0.79, 7.99, 7.64], "N88": [1.35, 2.11, 8.81], "N89": [9.18, 2.68, 9.31], "N90": [6.01, 1.41, 2.54], "N91": [8.37, 5.76, 9.91], "N92": [7.35, 1.2, 7.38], "N93": [10.2, 10.01, 9.45], "N94": [0.72, 6.65, 3.0], "N95": [8.64, 6.3, 2.25], "N96": [5.84, 3.79, 9.25], "N97": [2.64, 10.11, 9.72], "N98": [5.47, 9.42, 8.65], "N99": [0.48, 0.73, 3.77], "N100": [3.13, 7.59, 9.82], "N101": [10.71, 7.64, 0.24], "N102": [6.7, 1.21, 10.29], "N103": [3.04, 10.24, 6.79], "N104": [3.68, 2.52, 0.43], "N105": [9.35, 8.5, 4.69], "N106": [8.22, 0.94, 4.32], "N107": [6.93, 8.87, 2.96], "N108": [4.47, 9.58, 3.95], "F109": [8.81, 4.62, 3.36]}}, "gap_in_hse06_ev": 3.6, "gap_in_r2scan_ev": 2.86, "levels": [{"charges": "0/−1", "above_valence_edge_in_hse06_ev": 0.83, "below_conduction_edge_in_hse06_ev": 2.77, "above_valence_edge_in_r2scan_ev": 0.29, "notes_on_hse06": ["Here the spin changes on the atoms beside the F, and hardly on the F itself."]}], "vertical_levels": [{"from_charge": "0", "to_charge": "−1", "above_valence_edge_in_hse06_ev": 2.28, "below_conduction_edge_in_hse06_ev": 1.32}], "gained_by_the_glass_itself_in_hse06_ev": 0.15, "gained_by_the_glass_itself_in_r2scan_ev": 0.15, "states_in_hse06": [{"charge": "0", "unpaired_electrons": 1, "carriers": "on or beside the defect", "lowest_of_the_charges_tried_at_fermi_levels": "below 0.83 eV", "formation_energy_in_hse06_ev": -1.93, "formation_energy_in_r2scan_ev": -2.21, "bonds_of_the_added_F": "Al at 1.92, Al at 1.94 Å", "atoms_with_most_spin": [{"atom": "N95", "spin": 0.84, "from_the_added_atom_angstrom": 2.4, "bonds": "Al at 1.91, Al at 1.98, Al at 1.98 Å"}], "unpaired_electrons_tried_in_either_method": [1], "starts": {"HSE06": 1, "r²SCAN": 15}, "largest_force_ev_per_angstrom": 0.042, "relaxed_positions_of_atoms_that_moved_over_0.15_angstrom": {"Al22": [6.49, 7.91, 1.43], "Al27": [9.71, 6.55, 3.94], "N58": [5.1, 9.21, 0.99], "N78": [9.41, 6.11, 5.8], "N95": [8.77, 6.1, 2.26], "F109": [9.74, 4.63, 3.89]}}, {"charge": "−1", "unpaired_electrons": 0, "lowest_of_the_charges_tried_at_fermi_levels": "above 0.83 eV", "formation_energy_in_hse06_ev": -1.1, "formation_energy_in_r2scan_ev": -1.92, "correction_included_in_hse06_ev": 0.12, "bonds_of_the_added_F": "Al at 1.91, Al at 1.95 Å", "unpaired_electrons_tried_in_either_method": [0], "starts": {"HSE06": 2, "r²SCAN": 13}, "largest_force_ev_per_angstrom": 0.044, "relaxed_positions_of_atoms_that_moved_over_0.15_angstrom": {"Al27": [9.65, 6.53, 3.84], "N78": [9.42, 6.12, 5.75], "F109": [9.71, 4.62, 3.84]}}]}